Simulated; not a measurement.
{"formula": "MnPd4Sb", "space_group": "C2/m", "property": "Bader charges", "method": {"name": "r²SCAN, with Bader's analysis of the density", "program": "our DFT code", "known_error": "In our tests on over 100 crystals, our DFT code's and VASP's mean charges of an element differed by 0.01 e in the median, and by about 0.3 e at most, in perchlorates, where our DFT code's match a calculation with all the electrons."}, "notes": ["A Bader charge is not an oxidation state: in a salt it's usually smaller, and in an alloy it also counts how the atoms share the space.", "Our own script averages the atoms' charges, and gives any maximum of the density on a bond between two like atoms of a non-metal or metalloid to those atoms.", "Electrons between the atoms, as in an electride, count as an atom's unless the density has a maximum there.", "The values leave out spin–orbit coupling.", "The remaining notes are on the crystal's structure and ground state.", "r²SCAN can give a metal moments that are too large, or that the real one lacks, and can choose the wrong order."], "values": {"mean_charges_e": {"Mn": 0.95, "Pd": -0.37, "Sb": 0.51}, "mean_basin_volumes_Å3": {"Mn": 11.1, "Pd": 16.8, "Sb": 17.2}}, "structure": {"cell": {"a": 4.619, "b": 9.034, "c": 4.623, "beta": 99.06}, "sites": [["Mn", "2a", 0, 0, 0], ["Pd", "4g", 0, 0.3402, 0], ["Pd", "4h", 0, 0.1586, 0.5], ["Sb", "2d", 0, 0.5, 0.5]], "relaxed_in": "r²SCAN", "starting_structure": "a calculated one from the Alexandria database"}, "ground_state": {"method": "r²SCAN", "program": "our DFT code", "energy_above_hull_meV_per_atom": 48, "magnetic_order": "antiferromagnetic"}, "run_times": {"this_property": ["Our DFT code, r²SCAN single point with Bader charges (12 atoms, 480 k-points, spin-polarised): 44 s on 16 vCPUs (AMD EPYC)."]}}